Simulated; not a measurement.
{"formula": "ScNi4Sb", "space_group": "F-43m", "property": "Mössbauer parameters", "of": {"nucleus": "121Sb"}, "method": {"name": "r²SCAN", "program": "dft", "known_error": "In our tests its isomer shifts missed 16 measured ones by 0.5 mm/s on average, and its quadrupole couplings missed 83 measured ones of various elements, three of them Sb's, by 10% in the median."}, "notes": ["The parameters are for atoms at rest. Velocities are for the γ ray of 37.13 keV. The coupling is eQVzz, for the ground level's tabulated quadrupole moment Q of −543 mb (Stone, IAEA, INDC(NDS)-0833, 2021).", "The hyperfine field rests on the calculated magnetic order, leaves out its orbital and dipolar parts, and isn't given as a value. At Sb in Pd₂MnSb it was 15% too large (Phys. Rev. C 13, OSTI 7362589).", "The isomer shift is against InSb, from the density at the nucleus by a straight line that is fitted to the measured shifts of 16 sites. In our tests that line put InSb itself at +0.47 mm/s, and not at zero. How well it ranks similar crystals hasn't been tested.", "Spin–orbit coupling is left out, which can move the gradients at and beside Sb. In our tests it moved some heavy elements' by next to nothing, and Bi's in Bi₂Se₃ by over half.", "The gradients are those of the magnetic state, whose order, uneven filling of the orbitals or slight distortion can give a site a gradient or an asymmetry that the structure's symmetry forbids."], "caution": "The crystal's structure or ground state is in some doubt; see the notes after the results.", "values": {"sites": {"Sb": {"isomer_shift_mm_per_s": 1.63, "quadrupole_coupling_mm_per_s": -0.34, "Vzz_1e21_V_per_m2": 0.77, "asymmetry": 0, "Vzz_axis": "along ⟨111⟩ (towards a neighbouring Sc)", "contact_hyperfine_field_T": null}}}, "structure": {"cell": {"a": 6.848}, "sites": [["Sc", "4a", 0, 0, 0], ["Ni", "16e", 0.6254, 0.6254, 0.6254], ["Sb", "4c", 0.25, 0.25, 0.25]], "relaxed_in": "r²SCAN", "starting_structure": "a calculated one from the Alexandria database"}, "ground_state": {"method": "r²SCAN", "program": "dft", "energy_above_hull_meV_per_atom": 152, "magnetic_order": "antiferromagnetic", "kind_of_order_is_decided_in_this_method": false}, "notes_on_the_results": {"notes": ["At Sb the calculation gives a contact hyperfine field of size 3.2 T.", "By Löwdin's projections, Sb's valence shell holds 1.60 s and 3.73 p electrons, of which the p orbital along the axis of Vzz holds 1.24 electrons, and the two across it 1.25 each on average. These counts move charge from anions to cations, so they compare only between sites with like neighbours, and to about 0.03 electron. In our tests an imbalance of under 0.2 electron followed the gradient poorly. In a few test crystals an s electron was worth about −19 mm/s of shift, and a p electron +1.", "The structure's symmetry would allow no gradient at Sb, but the magnetic order, or a distortion too slight to be shown, breaks that symmetry.", "The remaining notes are on the crystal's structure and ground state.", "The magnetic order is undecided, since the lowest states are too close to rank with confidence. DFT often gives a metal weak moments that the real one lacks, so this one's may not be real.", "In its magnetic order, a distortion strains the crystal by up to 0.3%, which is averaged out in the structure that is given."]}, "run_times": {"this_property": ["r²SCAN single point with electric field gradients, 2 runs (12 atoms, spin-polarised): 46 s (500 k-points) and 98 s (1,323 k-points) on 16 vCPUs (AMD EPYC).", "r²SCAN single point (12 atoms, 500 k-points, spin-polarised): 46 s on 16 vCPUs (AMD EPYC).", "Together these used 51 vCPU-minutes."]}}